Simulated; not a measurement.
{"formula": "PaRuGa2", "space_group": "P2_1/m", "property": "Mössbauer parameters", "of": {"nucleus": "99Ru"}, "method": {"name": "r²SCAN", "program": "dft", "known_error": "In our tests its isomer shifts missed 11 measured ones by 0.06 mm/s on average, of a range of 1.9."}, "notes": ["The parameters are for atoms at rest. Velocities are for the γ ray of 89.4 keV. The coupling is eQVzz, for the excited level's tabulated quadrupole moment Q of +231 mb (Stone, IAEA, INDC(NDS)-0833, 2021).", "The isomer shift is against Ru metal, from the density at the nucleus by a straight line that is fitted to the measured shifts of 11 sites. Four of those are complex ions, which we calculated in salts of our own choice. We haven't compared this nucleus's calculated couplings with measured ones.", "Spin–orbit coupling is left out, which can move the gradients at and beside Pa. In our tests it moved some heavy elements' by next to nothing, and Bi's in Bi₂Se₃ by over half.", "The remaining notes are on the crystal's structure and ground state.", "Few compounds of Pa have been made, so a missing competing phase is likelier than usual.", "DFT can miss strong correlation in the 5f bands of protactinium, so the real states at the Fermi level may be quite different."], "structure": {"cell": {"a": 4.418, "b": 6.904, "c": 5.026, "beta": 109.1}, "sites": [["Pa", "2e", 0.0557, 0.25, 0.1702], ["Ru", "2e", 0.8766, 0.25, 0.6415], ["Ga", "4f", 0.4027, 0.0523, 0.7362]], "relaxed_in": "r²SCAN", "starting_structure": "a calculated one from the Open Quantum Materials Database"}, "values": {"sites": {"Ru": {"isomer_shift_mm_per_s": -0.18, "quadrupole_coupling_mm_per_s": 1.66, "Vzz_1e21_V_per_m2": 21.5, "asymmetry": 0.22, "Vzz_axis": "towards a neighbouring Pa"}}}, "ground_state": {"method": "r²SCAN", "program": "dft", "energy_above_hull_meV_per_atom": 4, "magnetic_order": "none"}, "notes_on_the_results": {"notes": ["By Löwdin's projections, Ru's d orbitals hold 7.32 electrons, and dxy + dx²−y² − (dxz + dyz)/2 − dz² is +0.08, with z along the axis of Vzz. These counts move charge from anions to cations, so they compare only between sites with like neighbours, and to about 0.03 electron. A positive imbalance makes Vzz more positive, but uneven p orbitals, which aren't counted, often outweigh it."]}, "run_times": {"this_property": ["r²SCAN single point with electric field gradients, 2 runs (8 atoms): 44 s (2,700 k-points) and 46 s (1,320 k-points) on 16 vCPUs.", "r²SCAN single point (8 atoms, 648 k-points): 13 s on 16 vCPUs (AMD EPYC).", "Together these used 27 vCPU-minutes."]}}